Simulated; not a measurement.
{"formula": "CaZnSbF", "space_group": "P4/nmm", "property": "Mössbauer parameters", "of": {"nucleus": "121Sb"}, "method": {"name": "r²SCAN", "program": "dft", "known_error": "In our tests its isomer shifts missed 16 measured ones by 0.5 mm/s on average, and its quadrupole couplings missed 83 measured ones of various elements, three of them Sb's, by 10% in the median."}, "notes": ["The parameters are for atoms at rest. Velocities are for the γ ray of 37.13 keV. The coupling is eQVzz, for the ground level's tabulated quadrupole moment Q of −543 mb (Stone, IAEA, INDC(NDS)-0833, 2021).", "The isomer shift is against InSb, from the density at the nucleus by a straight line that is fitted to the measured shifts of 16 sites. In our tests that line put InSb itself at +0.47 mm/s, and not at zero. How well it ranks similar crystals hasn't been tested.", "Spin–orbit coupling is left out, which can move the gradients at and beside Sb. In our tests it moved some heavy elements' by next to nothing, and Bi's in Bi₂Se₃ by over half.", "The remaining notes are on the crystal's structure and ground state.", "With spin–orbit coupling a gap in r²SCAN is usually too narrow, so it needn't be nearer the real one than the gap without."], "caution": "The crystal's structure or ground state is in some doubt; see the notes after the results.", "values": {"sites": {"Sb": {"isomer_shift_mm_per_s": 0.9, "quadrupole_coupling_mm_per_s": -1.95, "Vzz_1e21_V_per_m2": 4.44, "asymmetry": 0, "Vzz_axis": "along c"}}}, "structure": {"origin_choice": 2, "cell": {"a": 4.162, "c": 9.204}, "sites": [["Ca", "2c", 0.25, 0.25, 0.3717], ["Zn", "2a", 0.75, 0.25, 0], ["Sb", "2c", 0.25, 0.25, 0.812], ["F", "2b", 0.75, 0.25, 0.5]], "relaxed_in": "r²SCAN", "starting_structure": "a calculated one from the Alexandria database"}, "ground_state": {"method": "r²SCAN", "program": "dft", "energy_above_hull_meV_per_atom": 44, "magnetic_order": "none"}, "notes_on_the_results": {"notes": ["By Löwdin's projections, Sb's valence shell holds 1.72 s and 4.48 p electrons, of which the p orbital along the axis of Vzz holds 1.48 electrons, and the two across it 1.50 each on average. These counts move charge from anions to cations, so they compare only between sites with like neighbours, and to about 0.03 electron. In our tests an imbalance of under 0.2 electron followed the gradient poorly. In a few test crystals an s electron was worth about −19 mm/s of shift, and a p electron +1.", "The remaining notes are on the crystal's structure and ground state.", "Without spin–orbit coupling, a narrow gap in r²SCAN of a compound of Sb, Te, Hg or Tl can be too wide as well as too narrow."]}, "run_times": {"this_property": ["r²SCAN single point with electric field gradients (8 atoms, 256 k-points): 8 s on 4 vCPUs (AMD EPYC).", "r²SCAN single point (8 atoms, 256 k-points): 11 s on 4 vCPUs (AMD EPYC).", "Together these used 76 vCPU-seconds."]}}